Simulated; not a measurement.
{"formula": "Cs2SiAs2", "space_group": "Ibam", "property": "relaxed structure and formation energy", "method": {"name": "r²SCAN+rVV10", "program": "dft", "known_error": "On compounds with a large volume per atom in our tests, it missed measured formation enthalpies by 0.06 eV per atom and volumes by 1.7% on average. Its competing phases and elements may have used any of our builds. Put on one zero, their energies agreed within 0.13 meV per atom in nine of ten, but about one magnetic run in fifty ended in another state."}, "notes": ["A learned potential took the relaxation's first steps, and DFT finished it. No distortion of lower symmetry was looked for, except any that an order of spins or orbitals brings, so the crystal may be unstable against one.", "The hull is built from a list of measured and predicted phases of these elements, in the same method. Most of those were relaxed by a learned potential and then loosely by DFT, which in a few left the potential's cell as it was.", "The formation energy is relative to bcc Cs, diamond Si and grey As.", "Our list of phases has no other structure of this formula, so none was compared.", "The gap in r²SCAN+rVV10 is typically 20 to 30% too narrow, by our tests."], "values": {"formation_energy_eV_per_atom": -0.626, "energy_above_hull_meV_per_atom": 0, "cohesive_energy_eV_per_atom": 3.12, "band_gap_eV": 1.38, "gap_is_direct": false, "least_direct_gap_eV": 1.77, "density_g_per_cm3": 4.22, "volume_Å3_per_atom": 34.95, "magnetic_order": "none", "dimensions_of_bonding": 3, "is_polar": false, "nearest_neighbours_Å": {"Si–As": 2.39, "Cs–As": 3.58}, "neighbours": {"Cs": "6 As at 3.58 to 3.90 Å and 2 Si at 3.68 Å", "Si": "4 As at 2.39 Å [SiAs₄ tetrahedron, angles 96 to 121°]", "As": "2 Si at 2.39 Å (84° apart) and 6 Cs at 3.58 to 3.90 Å"}, "shortest_distances_of_other_pairs_Å": {"Si–Si": 3.21}, "lowest_mixture_of_other_formulas": [{"formula": "Cs5SiAs3", "space_group": "Pnma", "share_of_atoms": 0.54, "formation_energy_eV_per_atom": -0.629, "structure_is_from": "the Materials Project"}, {"formula": "CsSi3As3", "space_group": "Pbam", "share_of_atoms": 0.327, "formation_energy_eV_per_atom": -0.342, "structure_is_by_analogy": true}, {"formula": "Cs2As3", "space_group": "Fmmm", "share_of_atoms": 0.133, "formation_energy_eV_per_atom": -0.591, "structure_is_from": "the Materials Project"}], "energy_above_that_mixture_meV_per_atom": -95}, "measured": ["Measured at an unlisted temperature: a = 7.571 Å, b = 14.425 Å and c = 6.420 Å (Eisenmann and Klein, Journal of the Less Common Metals, 1991; COD 1008523). The relaxed volume is 0.3% smaller. In the measured cell, the relaxed fractional coordinates put every atom within 0.02 Å of its measured place.", "Measured: volume 35.06 Å³/atom (diffraction)."], "structure": {"cell": {"a": 7.54, "b": 14.451, "c": 6.415}, "sites": [["Cs", "8j", 0.163, 0.3531, 0], ["Si", "4a", 0, 0, 0.25], ["As", "8j", 0.1564, 0.0911, 0]], "relaxed_in": "r²SCAN+rVV10", "before_relaxation": {"source": "a measured one from the Crystallography Open Database", "space_group": "Ibam", "cell": {"a": 7.571, "b": 14.425, "c": 6.42}, "sites": [["Cs", "8j", 0.1644, 0.3529, 0], ["Si", "4a", 0, 0, 0.25], ["As", "8j", 0.1542, 0.091, 0]]}}, "notes_on_the_results": {"notes": ["Through its 4 As, Si shares edges with 2 Si. That count leaves out Cs.", "The relaxed crystal is itself among the listed phases, one from the Materials Project, and the Materials Project or the COD lists a sample in its space group.", "No moments survive from a start with parallel spins.", "The band gap is indirect, from the zone-boundary point k = (0, 1, 0) to a point near k = (0.33, 0, 0.4). The least direct gap lies at the zone-boundary point k = (0, 1, 0). Here k is in the reciprocal axes of the conventional cell."]}, "run_times": {"relaxation_and_ground_state": ["r²SCAN+rVV10 single point, 2 runs (10 atoms): 11 s (32 k-points, spin-polarised) and 16 s (120 k-points) on 4 vCPUs (AMD EPYC).", "r²SCAN+rVV10 relaxation (10 atoms, 32 k-points, 7 steps): 21 s on 4 vCPUs (AMD EPYC).", "r²SCAN+rVV10 single point with band energies (10 atoms, 32 k-points, bands at 61 k-points): 8 s on 16 vCPUs (AMD EPYC).", "r²SCAN+rVV10 single point with band energies (10 atoms, 32 k-points, bands at 38 k-points): 14 s on 4 vCPUs (AMD EPYC).", "Together these used 6.3 vCPU-minutes."]}}